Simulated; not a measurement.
{"formula": "MnCo4Sn6", "space_group": "Cm", "property": "magnetic moments under pressure", "method": {"name": "r²SCAN, from cells of slightly less and more volume with the shape and atoms relaxed, at 0 K", "program": "dft", "known_error": "In our tests of r²SCAN on three strongly magnetic metals, the net moment's fall with pressure was within 12% of the measured one in two of them, but three times too small in YFe₂, and in 29 crystals whose d ln m/d ln V was 1 or more, another meta-GGA found no magnetic order in half, and typically differed by a factor of two in the rest."}, "notes": ["The values leave out spin–orbit coupling.", "The remaining notes are on the crystal's structure and ground state.", "r²SCAN puts the magnetic metals Cr, Fe and Co too low in energy beside many of their compounds, so one that has been made can seem unstable, most of all where that element is among its competing phases. r²SCAN puts grey tin, the reference for Sn, about 0.1 eV per atom too far below white tin, the metal (against the real difference in Mehl et al., arXiv:2010.07168). So a metal's formation energy can be about 0.1 eV too high for each Sn atom, as our fit to measured intermetallics also finds, with a wide scatter. That changes its energy above the hull only where elemental Sn is a competing phase.", "r²SCAN can give a metal moments that are too large, or that the real one lacks, and can choose the wrong order."], "caution": "Some of these results are doubtful; see the notes after them.", "structure": {"cell": {"a": 9.311, "b": 9.24, "c": 6.584, "beta": 134.96}, "sites": [["Mn", "2a", 0, 0, 0], ["Co", "2a", 0.2175, 0, 0.854], ["Co", "2a", 0.558, 0, 0.845], ["Co", "4b", 0.0366, 0.3264, 0.1372], ["Sn", "2a", 0.5206, 0, 0.433], ["Sn", "2a", 0.8451, 0, 0.4244], ["Sn", "4b", 0.2176, 0.2544, 0.9938], ["Sn", "4b", 0.2456, 0.1656, 0.5608]], "relaxed_in": "r²SCAN", "starting_structure": "a calculated one from the Alexandria database"}, "values": {"log_moment_slope_with_log_volume": null, "hydrostatic_bulk_modulus_GPa": null}, "ground_state": {"method": "r²SCAN", "program": "dft", "energy_above_hull_meV_per_atom": 124, "magnetic_order": "antiferromagnetic", "kind_of_order_is_decided_in_this_method": false}, "notes_on_the_results": {"notes": ["Under pressure the structure rearranges, with atoms moving by up to 0.28 Å, so the numbers that follow may be far off, and don't count as results. With 2% less and more volume (steps of 0.02 in ln V), and the shape and atoms relaxed, in the same magnetic order, the pressure changes by +2.00 and −1.72 GPa, which is a bulk modulus of 93.0 GPa. Each 1% of volume changes a by 0.54%, b by 0.27% and c by 0.35%, and the angles too. The integral of the spin density's size, which is 0.62 μB per atom, changes by −2.82% when squeezed and by +4.08% when stretched, so d ln m/d ln V is 1.73.", "Its elastic constants didn't settle whether the structure is mechanically stable, and these results are for it with its symmetry kept.", "The remaining notes are on the crystal's structure and ground state.", "The magnetic order is undecided, since the lowest states are too close to rank with confidence."]}, "run_times": {"this_property": ["r²SCAN relaxation in a fixed cell, 9 runs (22 atoms, 216 k-points, spin-polarised): from 2.2 min (2 steps) to 5.1 min (5 steps) on 16 vCPUs (AMD EPYC), summing to 34 min."]}}